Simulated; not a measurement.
{"formula": "YMg3Co8", "space_group": "R3m", "property": "relaxed structure and formation energy", "method": {"name": "r²SCAN", "program": "dft", "known_error": "On magnetic metals in our tests, it missed measured formation enthalpies by 0.08 eV per atom and volumes by 2% on average. Its competing phases and elements may have used any of our builds. Put on one zero, their energies agreed within 0.13 meV per atom in nine of ten, but about one magnetic run in fifty ended in another state."}, "notes": ["A learned potential took the relaxation's first steps, and DFT finished it. No distortion of lower symmetry was looked for, except any that an order of spins or orbitals brings, so the crystal may be unstable against one.", "The hull is built from a list of measured and predicted phases of these elements, in the same method. Most of those were relaxed by a learned potential and then loosely by DFT, which in a few left the potential's cell as it was.", "In our tests the cohesive energies of 22 transition metals missed by 0.4 eV per atom on average, and a compound carries its elements' errors in proportion.", "The states at the Fermi level are averaged over about 0.1 eV.", "A label such as Mg1 counts that element's sites, in the structure's order.", "The formation energy is relative to hcp Y (ferromagnetic in r²SCAN, unlike the real metal; the moments lower that metal by about 40 meV per Y atom), hcp Mg and ferromagnetic fcc Co (lower in r²SCAN than its usual form).", "Our list of phases has no other structure of this formula, so none was compared.", "r²SCAN puts the magnetic metals Cr, Fe and Co too low in energy beside many of their compounds, so one that has been made can seem unstable, most of all where that element is among its competing phases. In our tests, the formation energies of CoSb, Co₂P, Zr₂Co, HfCo₂, FeGe, FeSi and Cr₃Si lay about 0.1 to 0.2 eV per atom above measured ones, but those of Pt's alloys with Cr or Fe (CrPt₃, FePt, FePt₃ and Fe₃Pt) lay about as far below.", "r²SCAN can give a metal moments that are too large, or that the real one lacks, and can choose the wrong order."], "structure": {"cell": {"a": 4.908, "c": 23.99}, "sites": [["Y", "3a", 0, 0, 0], ["Mg", "3a", 0, 0, 0.1287], ["Mg", "3a", 0, 0, 0.4995], ["Mg", "3a", 0, 0, 0.6207], ["Co", "3a", 0, 0, 0.312], ["Co", "3a", 0, 0, 0.8139], ["Co", "9b", 0.1655, 0.8345, 0.3982], ["Co", "9b", 0.1685, 0.8315, 0.8946]], "relaxed_in": "r²SCAN", "before_relaxation": {"source": "a calculated one from the Alexandria database", "space_group": "R3m", "cell": {"a": 4.904, "c": 24.157}, "sites": [["Y", "3a", 0, 0, 0], ["Mg", "3a", 0, 0, 0.1274], ["Mg", "3a", 0, 0, 0.4988], ["Mg", "3a", 0, 0, 0.6195], ["Co", "3a", 0, 0, 0.3115], ["Co", "3a", 0, 0, 0.8126], ["Co", "9b", 0.1657, 0.8343, 0.3976], ["Co", "9b", 0.1687, 0.8313, 0.8937]]}}, "values": {"formation_energy_eV_per_atom": -0.026, "energy_above_hull_meV_per_atom": 28, "cohesive_energy_eV_per_atom": 3.95, "band_gap_eV": 0.0, "states_at_fermi_level_per_eV_per_atom": 0.78, "unenhanced_sommerfeld_coefficient_mJ_per_K2_per_mol_of_atoms": 1.85, "density_g_per_cm3": 6.3, "volume_Å3_per_atom": 13.9, "magnetic_order": "ferromagnetic", "kind_of_order_is_decided_in_this_method": true, "net_moment_μB_per_formula_unit": 12.13, "dimensions_of_bonding": 3, "is_polar": true, "nearest_neighbours_Å": {"Co–Co": 2.41, "Mg–Co": 2.76, "Y–Co": 2.88}, "neighbours": {"Y": "12 Co (3 at 2.88 and 9 at 2.91 Å) and 4 Mg (3 at 3.04 and 1 at 3.09 Å)", "Mg1": "12 Co (3 at 2.76, 3 at 2.87 and 6 at 2.89 Å), 3 Mg at 2.97 Å and 1 Y at 3.09 Å", "Mg2": "12 Co (3 at 2.81 and 9 at 2.87 Å) and 4 Mg (1 at 2.91 and 3 at 2.97 Å)", "Mg3": "12 Co (6 at 2.84, 3 at 2.89 and 3 at 3.02 Å), 1 Mg at 2.91 Å and 3 Y at 3.04 Å", "Co1": "6 Co (3 at 2.45 and 3 at 2.50 Å), 3 Y at 2.88 Å and 3 Mg at 2.89 Å [icosahedron]", "Co2": "6 Co (3 at 2.41 and 3 at 2.44 Å) and 6 Mg at 2.87 Å [icosahedron]", "Co3": "6 Co (3 at 2.44, 2 at 2.47 and 1 at 2.50 Å), 4 Mg (1 at 2.81, 2 at 2.89 and 1 at 3.02 Å) and 2 Y at 2.91 Å [icosahedron]", "Co4": "6 Co at 2.41 to 2.48 Å, 5 Mg (1 at 2.76, 2 at 2.84 and 2 at 2.87 Å) and 1 Y at 2.91 Å [icosahedron]"}, "lowest_mixture_of_other_formulas": [{"formula": "YCo11", "space_group": "I4_1/amd", "share_of_atoms": 0.64, "formation_energy_eV_per_atom": -0.06, "structure_is_from": "our own calculations"}, {"formula": "Mg", "share_of_atoms": 0.25}, {"formula": "Y3Co8", "space_group": "Im-3m", "share_of_atoms": 0.11, "formation_energy_eV_per_atom": -0.14, "structure_is_by_analogy": true}], "energy_above_that_mixture_meV_per_atom": 28}, "notes_on_the_results": {"notes": ["The relaxed crystal is itself among the listed phases, one from Alexandria."]}, "run_times": {"relaxation_and_ground_state": ["The learned potential PET-OMat, first guess at the structure, which DFT may not use (12 atoms): 9 s on 4 vCPUs (AMD EPYC).", "r²SCAN single point, 10 runs (12 atoms): from 13 s (64 k-points, spin-polarised) to 82 s (256 k-points, spin-polarised, light settings) on 4 vCPUs (AMD EPYC), summing to 5.4 min.", "r²SCAN single point, 16 runs (spin-polarised): from 12 s to 61 s (both of those: 24 atoms, 128 k-points, light settings) on 16 vCPUs (AMD EPYC), summing to 7.3 min.", "r²SCAN relaxation, 5 runs (spin-polarised): from 23 s (12 atoms, 256 k-points, 7 steps) to 55 s (24 atoms, 128 k-points, 7 steps) on 16 vCPUs (AMD EPYC), summing to 2.6 min.", "r²SCAN single point with band energies (12 atoms, 500 k-points, bands at 150 k-points, spin-polarised): 47 s on 16 vCPUs (AMD EPYC).", "Together these used 3.2 vCPU-hours."]}}